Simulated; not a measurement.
{"formula": "AgCuMgF6", "space_group": "P-31c", "property": "relaxed structure and formation energy", "method": {"name": "r²SCAN", "program": "dft", "known_error": "On oxides and halides in our tests, it missed measured formation enthalpies by 0.07 eV per atom and volumes by 1% on average. Its competing phases and elements may have used one too. Put on one zero, their energies agreed within 0.13 meV per atom in nine of ten, but about one magnetic run in fifty ended in another state."}, "notes": ["A learned potential took the relaxation's first steps, and DFT finished it. No distortion of lower symmetry was looked for, except any that an order of spins or orbitals brings, so the crystal may be unstable against one.", "The hull is built from a list of measured and predicted phases of these elements, in the same method. Most of those were relaxed by a learned potential and then loosely by DFT, which in a few left the potential's cell as it was.", "In our tests the cohesive energies of 22 transition metals missed by 0.4 eV per atom on average, and a compound carries its elements' errors in proportion.", "The formation energy is relative to fcc Ag, fcc Cu, hcp Mg and F₂ molecules.", "Our list of phases has no other structure of this formula, so none was compared.", "r²SCAN can choose the wrong magnetic order, or give one to a crystal that really has none."], "caution": "Some of these results are doubtful; see the notes after them.", "values": {"formation_energy_eV_per_atom": -2.311, "energy_above_hull_meV_per_atom": 26, "cohesive_energy_eV_per_atom": 3.84, "band_gap_eV": 0.42, "gap_is_direct": true, "least_direct_gap_eV": 0.42, "density_g_per_cm3": 4.5, "volume_Å3_per_atom": 12.69, "magnetic_order": "antiferromagnetic", "kind_of_order_is_decided_in_this_method": false, "net_moment_μB_per_formula_unit": 0.0, "dimensions_of_bonding": 3, "is_polar": false, "nearest_neighbours_Å": {"Cu–F": 1.92, "Mg–F": 1.99, "Ag–F": 2.35}, "neighbours": {"Ag": "6 F at 2.35 Å [AgF₆ octahedron]", "Cu": "6 F at 1.92 Å [CuF₆ octahedron, angles 83 to 93°]", "Mg": "6 F at 1.99 Å [MgF₆ octahedron, angles 79 to 95°]", "F": "1 Cu at 1.92 Å, 1 Mg at 1.99 Å and 1 Ag at 2.35 Å"}, "shortest_distances_of_other_pairs_Å": {"Cu–Mg": 2.98, "Ag–Cu": 3.87, "Ag–Mg": 3.87}, "lowest_mixture_of_other_formulas": [{"formula": "Ag3CuF8", "space_group": "R-3m", "share_of_atoms": 0.444, "formation_energy_eV_per_atom": -1.467, "structure_is_by_analogy": true}, {"formula": "MgF2", "space_group": "P4_2/mnm", "share_of_atoms": 0.333, "formation_energy_eV_per_atom": -3.835, "structure_is_from": "the Materials Project"}, {"formula": "CuF2", "space_group": "P2_1/c", "share_of_atoms": 0.222, "formation_energy_eV_per_atom": -1.833, "structure_is_from": "the Materials Project"}], "energy_above_that_mixture_meV_per_atom": 26}, "structure": {"cell": {"a": 5.161, "c": 9.899}, "sites": [["Ag", "2b", 0, 0, 0], ["Cu", "2c", "1/3", "2/3", 0.25], ["Mg", "2d", "2/3", "1/3", 0.25], ["F", "12i", 0.0098, 0.3678, 0.1436]], "relaxed_in": "r²SCAN", "before_relaxation": {"source": "a calculated one from the Alexandria database", "space_group": "P-31c", "cell": {"a": 5.255, "c": 9.913}, "sites": [["Ag", "2b", 0, 0, 0], ["Cu", "2c", "1/3", "2/3", 0.25], ["Mg", "2d", "2/3", "1/3", 0.25], ["F", "12i", 0.0064, 0.3639, 0.1421]]}}, "notes_on_the_results": {"notes": ["Through its 6 F, Ag shares corners with 6 Cu and 6 Mg. Through its 6 F, Cu shares edges with 3 Mg, and corners with 6 Ag. Through its 6 F, Mg shares edges with 3 Cu, and corners with 6 Ag.", "The magnetic order is undecided, since the lowest states are too close to rank with confidence.", "The gap depends on the order: in r²SCAN and on the same k-points, another state, with a net moment of 2.0 μB per formula unit, has a gap that is 0.14 eV narrower.", "The band gap is direct, at a point near k = (0.33, 0.33, 0.27). The conduction bands are as low at a point near k = (0.67, −0.33, 0.03), to within 0.01 eV. Here k is in the reciprocal axes of the conventional cell.", "Without a U, the gap in r²SCAN of a compound with moments on an open d shell can be several times too narrow."]}, "run_times": {"relaxation_and_ground_state": ["The learned potential PET-MAD, first guess at the structure, which DFT may not use (18 atoms): 16 s on 4 vCPUs (AMD EPYC).", "r²SCAN single point, 5 runs (18 atoms): from 11 s (108 k-points, light settings) to 28 s (108 k-points, spin-polarised, light settings) on 4 vCPUs (AMD EPYC), summing to 96 s.", "r²SCAN single point, 7 runs (spin-polarised): from 10 s (18 atoms, 196 k-points) to 26 s (36 atoms, 48 k-points, light settings) on 16 vCPUs (AMD EPYC), summing to 1.9 min.", "r²SCAN relaxation (18 atoms, 108 k-points, spin-polarised, 6 steps): 13 s on 16 vCPUs (AMD EPYC).", "r²SCAN single point with band energies, 3 runs (18 atoms, 196 k-points, spin-polarised): from 17 s (bands at 14 k-points) to 26 s (bands at 74 k-points) on 16 vCPUs (AMD EPYC), summing to 61 s.", "Together these used 57 vCPU-minutes."]}}